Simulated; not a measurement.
{"subject": "A step of wet etching: the Ge–Ge bond of Ge(GeH₃)(OH)₂–GeH₃, attacked in water by HF₂⁻, with 4 further water molecules", "context": "The cluster is a free molecule that stands for one site of germanium, with no lattice to hold it. The etchant is met in buffered and dilute HF. Clusters and etchants are crossed systematically, so this needn't be a workable etch, and one step's rate isn't a film's etch rate.", "cluster_smiles": "[OH][Ge:1]([OH])([GeH3])[GeH3:2]", "etchant_smiles": "[F-:3].F", "numbered_atoms": "1 is the centre, 2 leaves it, and 3 or an atom like it attacks. Protons on N, O, S and halogens are free to move, so the names are of the starting forms.", "total_charge": -1, "method": {"search": "A learned potential (OrbMol-v2), with a correction for the solvent that we fitted to DFT, searched at random for the complexes, intermediates and saddles, with protons passing directly or by way of the other molecules. It kept only paths on which the named etchant breaks the named bond, though a water may bind the centre too, and which leave the cluster's other bonds whole. So an attack by another of the molecules, on another bond or on a capping group may be faster. Most of that search ran on a quicker network that we taught to copy the potential, which then refined the lowest. All structures are closed shells, so no path by way of radicals, or of the solid's own electrons and holes, was searched.", "structures_and_vibrations": "B3LYP-D4 in PySCF, in a C-PCM continuum of water with SMD's radii (but at least 2 Å for metals), then converged the lowest candidates, followed each saddle downhill to both its ends by relaxations in short steps, and gave the vibrations, by differences of its forces. Its basis is def2-SVP on H to F, and def2-TZVP on heavier atoms without the main groups' f functions, with diffuse functions on N, chalcogens and halogens. Every structure, vibration and energy here is from DFT or beyond. ", "energies": "Final energies are single points by PySCF, in the def2-TZVPD basis with density fitting, in SMD's continuum of water at 25 °C, with SMD18's radii for Br and I and at least 2 Å for each metal. Elements past Kr have def2's scalar-relativistic core potentials, and there is no other relativity, no spin–orbit coupling and no counterpoise correction. The second continuum is C-PCM, with 1.2 times the van der Waals radii (1.32 Å for H, and at least 2.4 Å for metals) and no surface tensions. The values in a vacuum are on the same structures. There most ions with two or more negative charges don't bind their last electrons, which only the basis holds in. CCSD(T) is a composite estimate of its basis limit in a vacuum, with ωB97M-V's solvation energy added: Hartree–Fock in quadruple zeta, MP2's correlation extrapolated from triple and quadruple zeta (both by PySCF), and Psi4's DLPNO-CCSD(T) less its local MP2 in triple zeta, with its normal cut-offs, but for a tight one on pairs and looser ones on triples. The bases are jun-cc-pV(n+d)Z for H, B to F and Al to Cl, cc-pwCVnZ for the d block, and aug-cc-pwCVnZ less its highest diffuse shell for the heavier p block, with core potentials from Cu on. The d block's outer cores and the heavier p block's d shells are correlated, and other cores are frozen. On 14 small reactions of ours, the local approximation was 0.014 eV (0.6% of their mean size) from canonical CCSD(T) on average, and at most 0.04 eV (3%), and bound every complex a little too weakly.", "charges_and_bond_orders": "Charges, Wiberg's bond orders (both in intrinsic atomic orbitals) and frontier levels are ωB97M-V's in SMD. Atoms are numbered by their lines in that point's own structure, and angles are in degrees.", "free_energies": "A free energy adds to each method's energy the zero-point and thermal terms of a rigid rotor and harmonic oscillator, with Grimme's free-rotor entropy for soft modes, at 1 mol/L. Each state is the lowest arrangement that was found for it, with no symmetry number or entropy of conformers, so values are for one bond. Changes of conformer and of hydrogen bonds, the moves of protons away from an intermediate's centre or within the reactants' and products' complexes, and a metal's uptake of water are all taken to be fast.", "barriers_and_rates": "The barrier is the largest rise in free energy along the path, from the separate reactants, their complex, or any intermediate that is reached before that rise's top. B3LYP-D4, with estimated thermal terms, judges which minima off the path are so reached. But where such a minimum seemed deep enough to raise the barrier, and its way in lay within about 30 kJ/mol of that top, ωB97M-V at 25 °C settles it for all methods. Every method's barrier is along the path that is lowest by ωB97M-V, which needn't be its own lowest. Rates are Eyring's, with no tunnelling or recrossing. The continuum is that of pure water at 25 °C at every temperature, which is a rough stand-in for a hot or concentrated bath, and its own entropy is counted in the energy. Bringing molecules together costs a gas's entropy here, so a barrier from the separate reactants probably grows too fast with temperature, by roughly 15 kJ/mol in 100 K, and these rates give no reliable activation energy."}, "known_errors": "These calculations missed their check against measurements, in every method. On 31 measured rates of molecules in water, ωB97M-V's barriers are 13 kJ/mol (17%) off on average, which is over a hundredfold in rate. It orders 49 of 53 clearly different pairs of molecules' rates rightly, but its differences are about as far off as the measured ones are large. Against 19 etch rates of Si, Ge and their compounds, each taken as one site's barrier, it's 27 kJ/mol (30%) off, and orders only 16 of 21 clear pairs rightly, so it doesn't predict selectivities. Its 22 activation energies are 30 kJ/mol (51%) too low on average. No molecule tested an oxidation, fluoride's attack on Si, or any bond of Si or Ge but Si–O, and nothing tested HfO₂, ZrO₂, a low-k film or any III–V compound but AlN. For bonds of Ge, ωB97M-V rightly makes SiGe slower than Si in TMAH, but with a barrier 40 kJ/mol (46%) too high. That of Ge in H₂O₂ is 57 (83%) too high, which wrongly makes it slower than Si there, though it really etches far faster. In our own tests, three new searches in place of the one, with an earlier and less thorough way of following them up, moved 102 barriers by 4 kJ/mol (6%) on average, 13 of them by over 10, and by at most 26. Converging and vibrating the structures again in a triple-zeta basis on every atom moved 21 smaller cases' barriers by 1.2 kJ/mol (1.4%) on average, and by at most 4. The forces leave out the grid's response. Adding it, on a finer grid, moved 34 structures' free energies by 0.3 kJ/mol on average (0.4% of a typical barrier), and by at most 3.", "separate_reactants": {"about": "The zero of every level is the cluster alone at 1 mol/L, and the etchant together with its waters at 1 mol/L, each in the continuum. The etchant's waters are arranged as in a further search, for forms with fewer hydrogen bonds, whose softer vibrations lower the free energy. ", "cluster": {"centre": "Ge2", "centre's_charge": 0.92, "centre's_neighbours": [{"atoms": "Ge2–Ge5", "group": "GeH₃, which leaves", "length_ang": 2.448, "bond_order": 0.93, "charge": 0.25}, {"atoms": "Ge2–O1", "group": "OH", "length_ang": 1.833, "bond_order": 0.74, "charge": -0.89, "hydrogen_bonds_accepted": 0, "angle_from_the_leaving_atom": 109}, {"atoms": "Ge2–O3", "group": "OH", "length_ang": 1.833, "bond_order": 0.74, "charge": -0.89, "hydrogen_bonds_accepted": 0, "angle_from_the_leaving_atom": 109}, {"atoms": "Ge2–Ge4", "group": "GeH₃", "length_ang": 2.439, "bond_order": 0.95, "charge": 0.28, "angle_from_the_leaving_atom": 123}], "highest_filled_eV": -9.224, "lowest_empty_eV": 0.907}, "etchant_with_its_waters": {"molecules": "HF₂⁻ + 4 H₂O", "highest_filled_eV": -11.241, "imaginary_modes_counted_as_real_per_cm": ["29i", "7i"]}}, "mechanism": "associative: the centre takes a new group, and the bond breaks afterwards", "lowest_path_found": [{"point": "the reactants' complex", "molecules": "Ge₃H₈O₂ + HF₂⁻ + 4 H₂O", "free_energy_at_25_C_kJ_per_mol": {"ωB97M-V": 25.5, "PBE0-D3(BJ)": 19.1, "r²SCAN-D4": 13.1, "LC-ωPBE-D3(BJ)": 28.7, "ωB97M-V in C-PCM": 14.0}, "energy_without_thermal_terms_by_ωB97M-V_kJ_per_mol": -58.5, "centre": "Ge2", "centre's_charge": 0.9, "centre's_neighbours": [{"atoms": "Ge2–Ge5", "group": "GeH₃, which leaves", "length_ang": 2.441, "bond_order": 0.94, "charge": 0.27}, {"atoms": "Ge2–O1", "group": "OH", "length_ang": 1.83, "bond_order": 0.74, "charge": -0.86, "hydrogen_bonds_accepted": 1, "angle_from_the_leaving_atom": 110}, {"atoms": "Ge2–O3", "group": "OH", "length_ang": 1.832, "bond_order": 0.74, "charge": -0.86, "hydrogen_bonds_accepted": 1, "angle_from_the_leaving_atom": 104}, {"atoms": "Ge2–Ge4", "group": "GeH₃", "length_ang": 2.442, "bond_order": 0.94, "charge": 0.27, "angle_from_the_leaving_atom": 123}]}, {"point": "saddle 1", "what": "Between the two ends of its descents, Ge2–F7 forms.", "unstable_mode_per_cm": "62i", "that_mode_mostly_changes": ["Ge2–F7"], "free_energy_at_25_C_kJ_per_mol": {"ωB97M-V": 72.0, "PBE0-D3(BJ)": 68.9, "r²SCAN-D4": 62.9, "LC-ωPBE-D3(BJ)": 73.3, "ωB97M-V in C-PCM": 58.0}, "energy_without_thermal_terms_by_ωB97M-V_kJ_per_mol": -3.9, "centre": "Ge2", "centre's_charge": 0.95, "centre's_neighbours": [{"atoms": "Ge2–Ge5", "group": "GeH₃, which leaves", "length_ang": 2.449, "bond_order": 0.92, "charge": 0.23}, {"atoms": "Ge2–O1", "group": "OH", "length_ang": 1.864, "bond_order": 0.65, "charge": -0.86, "hydrogen_bonds_accepted": 1, "angle_from_the_leaving_atom": 104}, {"atoms": "Ge2–O3", "group": "OH", "length_ang": 1.818, "bond_order": 0.74, "charge": -0.9, "hydrogen_bonds_accepted": 0, "angle_from_the_leaving_atom": 115}, {"atoms": "Ge2–Ge4", "group": "GeH₃", "length_ang": 2.443, "bond_order": 0.92, "charge": 0.26, "angle_from_the_leaving_atom": 120}, {"atoms": "Ge2–F7", "group": "F", "length_ang": 2.669, "bond_order": 0.09, "charge": -0.75, "hydrogen_bonds_accepted": 2, "angle_from_the_leaving_atom": 88}]}, {"point": "intermediate 1", "what": "an adduct", "molecules": "Ge₃H₈O₂F⁻ + HF + 4 H₂O", "free_energy_at_25_C_kJ_per_mol": {"ωB97M-V": 42.9, "PBE0-D3(BJ)": 45.8, "r²SCAN-D4": 37.6, "LC-ωPBE-D3(BJ)": 48.0, "ωB97M-V in C-PCM": 34.8}, "energy_without_thermal_terms_by_ωB97M-V_kJ_per_mol": -27.1, "centre": "Ge2", "centre's_charge": 0.93, "centre's_neighbours": [{"atoms": "Ge2–Ge5", "group": "GeH₃, which leaves", "length_ang": 2.441, "bond_order": 0.94, "charge": 0.26}, {"atoms": "Ge2–O1", "group": "OH", "length_ang": 1.858, "bond_order": 0.67, "charge": -0.8, "hydrogen_bonds_accepted": 2, "angle_from_the_leaving_atom": 115}, {"atoms": "Ge2–O3", "group": "OH", "length_ang": 1.991, "bond_order": 0.5, "charge": -0.82, "hydrogen_bonds_accepted": 1, "angle_from_the_leaving_atom": 93}, {"atoms": "Ge2–Ge4", "group": "GeH₃", "length_ang": 2.443, "bond_order": 0.93, "charge": 0.27, "angle_from_the_leaving_atom": 130}, {"atoms": "Ge2–F6", "group": "F", "length_ang": 2.078, "bond_order": 0.3, "charge": -0.63, "hydrogen_bonds_accepted": 2, "angle_from_the_leaving_atom": 87}]}, {"point": "saddle 2", "what": "Between the two ends of its descents, Ge2–Ge5 breaks and H20 moves from O10 to F7.", "unstable_mode_per_cm": "46i", "that_mode_mostly_changes": ["Ge2–Ge5"], "free_energy_at_25_C_kJ_per_mol": {"ωB97M-V": 117.7, "PBE0-D3(BJ)": 113.3, "r²SCAN-D4": 106.7, "LC-ωPBE-D3(BJ)": 137.3, "ωB97M-V in C-PCM": 102.6}, "energy_without_thermal_terms_by_ωB97M-V_kJ_per_mol": 41.7, "centre": "Ge2", "centre's_charge": 1.35, "centre's_neighbours": [{"atoms": "Ge2–Ge5", "group": "GeH₃, which leaves", "length_ang": 3.505, "bond_order": 0.12, "charge": -0.37}, {"atoms": "Ge2–O1", "group": "OH", "length_ang": 1.812, "bond_order": 0.73, "charge": -0.84, "hydrogen_bonds_accepted": 1, "angle_from_the_leaving_atom": 73}, {"atoms": "Ge2–O3", "group": "OH", "length_ang": 1.796, "bond_order": 0.76, "charge": -0.84, "hydrogen_bonds_accepted": 1, "angle_from_the_leaving_atom": 88}, {"atoms": "Ge2–Ge4", "group": "GeH₃", "length_ang": 2.437, "bond_order": 0.91, "charge": 0.3, "angle_from_the_leaving_atom": 79}, {"atoms": "Ge2–F6", "group": "F", "length_ang": 1.805, "bond_order": 0.58, "charge": -0.61, "hydrogen_bonds_accepted": 0, "angle_from_the_leaving_atom": 168}], "other_changing_bonds": [{"atoms": "F7–H20", "length_ang": 1.079, "bond_order": 0.47}, {"atoms": "O10–H20", "length_ang": 1.287, "bond_order": 0.35}]}, {"point": "intermediate 2", "what": "an intermediate with the bond broken and a new group on the centre", "molecules": "Ge₂H₅O₂F + GeH₃⁻ + HF + 4 H₂O", "free_energy_at_25_C_kJ_per_mol": {"ωB97M-V": 115.4, "PBE0-D3(BJ)": 111.8, "r²SCAN-D4": 102.4, "LC-ωPBE-D3(BJ)": 135.3, "ωB97M-V in C-PCM": 102.5}, "energy_without_thermal_terms_by_ωB97M-V_kJ_per_mol": 40.3, "centre": "Ge2", "centre's_charge": 1.38, "centre's_neighbours": [{"atoms": "Ge2–Ge5", "group": "GeH₃, which leaves", "length_ang": 4.108, "bond_order": 0, "charge": -0.38}, {"atoms": "Ge2–O1", "group": "OH", "length_ang": 1.798, "bond_order": 0.76, "charge": -0.85, "hydrogen_bonds_accepted": 1, "angle_from_the_leaving_atom": 53}, {"atoms": "Ge2–O3", "group": "OH", "length_ang": 1.793, "bond_order": 0.78, "charge": -0.86, "hydrogen_bonds_accepted": 1, "angle_from_the_leaving_atom": 101}, {"atoms": "Ge2–Ge4", "group": "GeH₃", "length_ang": 2.436, "bond_order": 0.92, "charge": 0.3, "angle_from_the_leaving_atom": 76}, {"atoms": "Ge2–F6", "group": "F", "length_ang": 1.793, "bond_order": 0.6, "charge": -0.59, "hydrogen_bonds_accepted": 0, "angle_from_the_leaving_atom": 148}]}, {"point": "saddle 3", "what": "Between the two ends of its descents, H26 moves from O10 to Ge5.", "unstable_mode_per_cm": "961i", "that_mode_mostly_changes": ["O10–H26", "Ge5–H26"], "free_energy_at_25_C_kJ_per_mol": {"ωB97M-V": 126.2, "PBE0-D3(BJ)": 119.3, "r²SCAN-D4": 104.2, "LC-ωPBE-D3(BJ)": 137.9, "ωB97M-V in C-PCM": 115.5}, "energy_without_thermal_terms_by_ωB97M-V_kJ_per_mol": 50.9, "centre": "Ge2", "centre's_charge": 1.38, "centre's_neighbours": [{"atoms": "Ge2–Ge5", "group": "GeH₃, which leaves", "length_ang": 4.245, "bond_order": 0, "charge": -0.17}, {"atoms": "Ge2–O1", "group": "OH", "length_ang": 1.792, "bond_order": 0.78, "charge": -0.85, "hydrogen_bonds_accepted": 1, "angle_from_the_leaving_atom": 84}, {"atoms": "Ge2–O3", "group": "OH", "length_ang": 1.779, "bond_order": 0.82, "charge": -0.89, "hydrogen_bonds_accepted": 0, "angle_from_the_leaving_atom": 63}, {"atoms": "Ge2–Ge4", "group": "GeH₃", "length_ang": 2.433, "bond_order": 0.93, "charge": 0.3, "angle_from_the_leaving_atom": 77}, {"atoms": "Ge2–F6", "group": "F", "length_ang": 1.806, "bond_order": 0.58, "charge": -0.6, "hydrogen_bonds_accepted": 0, "angle_from_the_leaving_atom": 166}], "other_changing_bonds": [{"atoms": "Ge5–H26", "length_ang": 1.906, "bond_order": 0.49}, {"atoms": "O10–H26", "length_ang": 1.198, "bond_order": 0.43}]}, {"point": "the products' complex", "molecules": "Ge₂H₅O₂F + GeH₄ + F⁻ + 4 H₂O", "free_energy_at_25_C_kJ_per_mol": {"ωB97M-V": 18.0, "PBE0-D3(BJ)": 27.9, "r²SCAN-D4": 12.2, "LC-ωPBE-D3(BJ)": 23.7, "ωB97M-V in C-PCM": 12.6}, "energy_without_thermal_terms_by_ωB97M-V_kJ_per_mol": -56.8, "centre": "Ge2", "centre's_charge": 1.39, "centre's_neighbours": [{"atoms": "Ge2–Ge5", "group": "GeH₄, which leaves", "length_ang": 4.253, "bond_order": 0, "charge": 0.39}, {"atoms": "Ge2–O1", "group": "OH", "length_ang": 1.792, "bond_order": 0.79, "charge": -0.87, "hydrogen_bonds_accepted": 1}, {"atoms": "Ge2–O3", "group": "OH", "length_ang": 1.779, "bond_order": 0.8, "charge": -0.89, "hydrogen_bonds_accepted": 0}, {"atoms": "Ge2–Ge4", "group": "GeH₃", "length_ang": 2.44, "bond_order": 0.91, "charge": 0.28}, {"atoms": "Ge2–F6", "group": "F", "length_ang": 1.801, "bond_order": 0.58, "charge": -0.6, "hydrogen_bonds_accepted": 0}], "imaginary_modes_counted_as_real_per_cm": ["13i"]}], "barrier": {"at_25_C_kJ_per_mol": {"ωB97M-V": 126.2, "PBE0-D3(BJ)": 119.3, "r²SCAN-D4": 106.7, "LC-ωPBE-D3(BJ)": 137.9, "ωB97M-V in C-PCM": 115.5}, "range_over_the_methods_kJ_per_mol": 31.2, "that_range_as_percent_of_ωB97M-V's_barrier": 25, "by_ωB97M-V_it_runs": "from the separate reactants to saddle 3", "its_parts_by_ωB97M-V_kJ_per_mol": {"energy_in_a_vacuum": -23.1, "the_continuum": 74.0, "zero_point_energy": 5.0, "thermal_enthalpy": -9.7, "minus_T_times_entropy": 79.9}, "the_same_rise_by_the_structures'_B3LYP-D4_kJ_per_mol": 126.7}, "rates": [{"celsius": 25, "barrier_by_ωB97M-V_kJ_per_mol": 126.2, "log10_of_the_rate_per_second_with_1_mol_per_L_of_etchant": {"ωB97M-V": -9.3, "PBE0-D3(BJ)": -8.1, "r²SCAN-D4": -5.9, "LC-ωPBE-D3(BJ)": -11.4, "ωB97M-V in C-PCM": -7.4}, "log10_of_the_dilute_rate_constant_from_the_separate_reactants_by_ωB97M-V_L_per_mol_s": -9.3}, {"celsius": 80, "barrier_by_ωB97M-V_kJ_per_mol": 140.4, "log10_of_the_rate_per_second_with_1_mol_per_L_of_etchant": {"ωB97M-V": -7.9, "PBE0-D3(BJ)": -6.9, "r²SCAN-D4": -4.9, "LC-ωPBE-D3(BJ)": -9.6, "ωB97M-V in C-PCM": -6.3}}], "another_path": {"mechanism": "direct: no adduct of the new group was found to lie on the path", "points": ["the reactants' complex", {"point": "saddle 4", "what": "Between the two ends of its descents, Ge2–F6 forms, Ge2–Ge5 breaks and H20 moves from O8 to F7.", "unstable_mode_per_cm": "40i", "that_mode_mostly_changes": ["Ge2–Ge5"], "free_energy_at_25_C_kJ_per_mol": {"ωB97M-V": 119.8, "PBE0-D3(BJ)": 118.8, "r²SCAN-D4": 111.3, "LC-ωPBE-D3(BJ)": 139.7, "ωB97M-V in C-PCM": 108.3}, "energy_without_thermal_terms_by_ωB97M-V_kJ_per_mol": 54.6, "centre": "Ge2", "centre's_charge": 1.35, "centre's_neighbours": [{"atoms": "Ge2–Ge5", "group": "GeH₃, which leaves", "length_ang": 3.613, "bond_order": 0.09, "charge": -0.38}, {"atoms": "Ge2–O1", "group": "OH", "length_ang": 1.817, "bond_order": 0.7, "charge": -0.81, "hydrogen_bonds_accepted": 2, "angle_from_the_leaving_atom": 67}, {"atoms": "Ge2–O3", "group": "OH", "length_ang": 1.778, "bond_order": 0.82, "charge": -0.89, "hydrogen_bonds_accepted": 0, "angle_from_the_leaving_atom": 87}, {"atoms": "Ge2–Ge4", "group": "GeH₃", "length_ang": 2.438, "bond_order": 0.91, "charge": 0.31, "angle_from_the_leaving_atom": 83}, {"atoms": "Ge2–F6", "group": "F", "length_ang": 1.819, "bond_order": 0.56, "charge": -0.58, "hydrogen_bonds_accepted": 1, "angle_from_the_leaving_atom": 163}], "other_changing_bonds": [{"atoms": "F7–H20", "length_ang": 1.063, "bond_order": 0.49}, {"atoms": "O8–H20", "length_ang": 1.313, "bond_order": 0.33}], "other_imaginary_modes_counted_as_real_per_cm": ["32i"]}, "intermediate 2", "saddle 3", "the products' complex"], "barrier_at_25_C_kJ_per_mol": {"ωB97M-V": 126.2, "PBE0-D3(BJ)": 119.3, "r²SCAN-D4": 111.3, "LC-ωPBE-D3(BJ)": 139.7, "ωB97M-V in C-PCM": 115.5}}, "net_reaction": {"about": "That bond's reaction with the neutral reagent, between separate molecules in the continuum with no explicit water, each at 1 mol/L but for water, which is pure. Against eight measured equilibria, ωB97M-V's net reactions are 28 kJ/mol (109%) too favourable for the four in which HF replaces a borate's OH, and 6 (47%) off on average for the rest. Against the NBS tables (Wagman et al., J. Phys. Chem. Ref. Data 11, Suppl. 2, 1982), ωB97M-V in SMD hydrates a lone HF 14 kJ/mol (43%) too weakly, and a water 4 kJ/mol (16%) too strongly, which by itself makes the side with HF too high.", "smiles": "F + [OH][Ge]([OH])([GeH3])[GeH3] >> [GeH4] + [OH][Ge]([OH])([F])[GeH3]", "free_energy_at_25_C_kJ_per_mol": {"ωB97M-V": -57.6, "PBE0-D3(BJ)": -43.6, "r²SCAN-D4": -58.6, "LC-ωPBE-D3(BJ)": -52.6, "CCSD(T)": -48.6, "ωB97M-V in C-PCM": -55.9}, "energy_without_thermal_terms_by_ωB97M-V_kJ_per_mol": -48.8}, "other_saddles_or_held_points": {"about": "These are the structures' own B3LYP-D4 energies, with no thermal terms, above the reactants' complex. None is on the paths above.", "list": [{"between": ["the reactants' complex", "an adduct"], "is_a_saddle": false, "energy_kJ_per_mol": 42.0, "changing_bonds_ang": ["Ge–F 3.37"]}]}, "starts_in_the_search": 9046, "series": ["Ge–GeH₃, with OH or GeH₃ on the centre, in which what changes is the number of GeH₃ groups on the centre", "Ge(GeH₃)–GeH₃, with H or OH on the centre, in which what changes is the number of OH groups on the centre", "Ge(GeH₃)–GeH₃, with OH or F on the centre, in which what changes is the number of F groups on the centre", "M(OH)₂ with two M′H₃ groups, one of which leaves, in which what changes is the elements M and M′", "Ge(GeH₃)(OH)₂–GeH₃ with each etchant"], "structures_ang": {"the separate cluster": ["O -1.349 -1.132 1.211", "Ge -0.415 0.057 0.174", "O -1.645 1.314 -0.341", "Ge 1.050 1.229 1.732", "Ge 0.430 -1.097 -1.813", "H -1.805 -1.797 0.670", "H -2.152 1.022 -1.116", "H 0.211 1.858 2.860", "H 2.054 0.228 2.332", "H 1.812 2.332 0.977", "H 1.154 -0.086 -2.721", "H 1.410 -2.206 -1.389", "H -0.755 -1.722 -2.577"], "the reactants' complex": ["O 1.047 -0.729 -0.531", "Ge -0.666 -1.033 -1.098", "O -1.721 0.065 -0.080", "Ge -1.086 -3.362 -0.499", "Ge -0.942 -0.186 -3.371", "F 1.915 1.717 -1.190", "F 3.376 2.356 0.474", "O -1.590 -0.898 2.501", "O 1.090 -0.523 2.228", "O 1.259 2.263 2.291", "O -0.399 2.495 0.049", "H 1.379 0.157 -0.818", "H -1.769 -0.263 0.853", "H -0.401 -4.290 -1.519", "H -0.522 -3.640 0.907", "H -2.602 -3.627 -0.509", "H -0.750 1.342 -3.375", "H 0.104 -0.840 -4.292", "H -2.354 -0.527 -3.882", "H 2.718 2.060 -0.312", "H -0.603 -0.776 2.500", "H -1.922 -0.271 3.162", "H 1.124 -0.649 1.248", "H 1.177 0.454 2.336", "H 2.099 2.364 1.799", "H 0.576 2.399 1.591", "H -0.930 1.664 0.026", "H 0.394 2.279 -0.491"], "saddle 1": ["O 0.329 2.357 1.089", "Ge 0.051 0.552 1.459", "O 1.420 0.010 0.394", "Ge 0.510 0.209 3.834", "Ge -2.185 0.095 0.569", "F 3.078 0.026 -2.792", "F 0.420 -2.088 1.603", "O 0.742 0.601 -3.015", "O 0.079 2.805 -1.571", "O -0.857 -1.515 -2.502", "O -0.266 -3.253 -0.519", "H -0.277 2.923 1.593", "H 1.435 -0.953 0.574", "H -0.531 -0.749 4.441", "H 1.918 -0.391 4.014", "H 0.444 1.552 4.596", "H -2.319 0.680 -0.851", "H -3.208 0.803 1.484", "H -2.514 -1.407 0.535", "H 0.018 -2.801 0.347", "H 2.090 0.267 -2.865", "H 0.490 1.375 -2.446", "H 0.693 3.518 -1.800", "H 0.179 2.682 -0.590", "H -1.747 -1.194 -2.293", "H 0.153 -0.158 -2.759", "H -0.626 -2.131 -1.754", "H 0.482 -3.814 -0.774"], "intermediate 1": ["O 0.574 1.115 0.226", "Ge -0.979 0.203 -0.226", "O -1.881 1.916 -0.694", "Ge -2.408 -0.332 1.682", "Ge -1.052 -0.621 -2.523", "F 0.139 -1.486 0.240", "F -0.964 3.235 -2.460", "O 2.108 -2.359 -1.281", "O 1.429 1.033 2.823", "O 2.952 0.336 -1.017", "O 1.004 -1.756 2.775", "H 0.449 2.055 0.018", "H -2.057 2.477 0.077", "H -3.797 0.313 1.497", "H -1.772 0.228 2.970", "H -2.573 -1.856 1.823", "H 0.315 -0.378 -3.192", "H -2.144 0.103 -3.335", "H -1.343 -2.134 -2.525", "H -1.362 2.664 -1.678", "H 1.741 -2.502 -2.166", "H 1.334 -2.083 -0.730", "H 1.132 1.085 1.879", "H 2.368 1.269 2.800", "H 2.781 -0.615 -1.184", "H 2.122 0.640 -0.585", "H 0.671 -1.741 1.849", "H 1.212 -0.810 2.937"], "saddle 2": ["O 0.189 -1.836 1.408", "Ge 1.536 -1.046 0.490", "O 1.275 0.730 0.427", "Ge 2.623 -2.153 -1.390", "Ge -1.160 -1.373 -1.724", "F 2.680 -1.046 1.887", "F -2.134 2.828 1.309", "O -0.860 -0.479 3.535", "O 0.588 1.756 -1.963", "O -0.241 1.835 2.323", "O -2.036 2.311 -1.358", "H -0.525 -1.961 0.745", "H 1.037 1.078 -0.479", "H 1.919 -3.502 -1.575", "H 4.111 -2.332 -1.044", "H 2.434 -1.239 -2.605", "H -1.899 -2.529 -2.546", "H -0.542 -0.664 -3.021", "H -2.449 -0.415 -1.661", "H -1.279 2.366 1.778", "H -0.468 -1.035 2.816", "H -0.332 -0.675 4.325", "H -0.339 2.042 -1.762", "H 0.463 0.970 -2.523", "H -0.505 1.035 2.858", "H 0.340 1.462 1.601", "H -2.102 2.491 -0.393", "H -2.323 1.383 -1.458"], "intermediate 2": ["O -1.600 0.394 1.027", "Ge -1.626 0.863 -0.708", "O -0.434 -0.127 -1.610", "Ge -1.469 3.230 -1.264", "Ge 0.764 2.398 2.259", "F -3.191 0.114 -1.160", "F 1.815 -3.687 -0.945", "O -0.728 -2.837 -1.377", "O -0.799 -2.220 1.369", "O 2.088 0.187 -0.469", "O 1.845 -2.134 0.846", "H -0.946 0.980 1.519", "H -0.574 -1.107 -1.529", "H -2.334 3.984 -0.249", "H -1.985 3.401 -2.699", "H 0.014 3.597 -1.139", "H 2.043 2.316 1.287", "H 0.695 3.995 2.205", "H 1.637 2.345 3.598", "H 1.215 0.139 -0.926", "H -1.261 -3.318 -2.029", "H 0.160 -3.259 -1.378", "H -1.104 -1.282 1.319", "H -0.973 -2.561 0.467", "H 2.008 0.944 0.144", "H 1.985 -1.239 0.420", "H 1.863 -2.988 -0.125", "H 0.893 -2.128 1.149"], "saddle 3": ["O 1.595 0.104 1.300", "Ge 1.481 -1.531 0.575", "O 0.772 -1.486 -1.056", "Ge 0.484 -3.190 2.050", "Ge -2.669 -0.673 0.324", "F 3.217 -1.907 0.249", "F -0.375 3.100 0.138", "O 2.063 2.162 -0.338", "O 1.140 0.751 -2.552", "O -0.762 1.291 1.784", "O -1.233 1.918 -2.036", "H 1.861 0.832 0.662", "H 0.972 -0.676 -1.595", "H -0.564 -2.459 2.895", "H -0.147 -4.266 1.160", "H 1.613 -3.762 2.917", "H -2.832 -0.394 -1.229", "H -2.289 -2.201 0.248", "H -4.200 -0.811 0.695", "H -0.642 2.076 1.119", "H 1.930 1.731 -1.210", "H 1.190 2.600 -0.163", "H 1.348 0.680 -3.496", "H 0.243 1.180 -2.489", "H 0.106 0.800 1.731", "H -1.530 0.538 1.256", "H -0.960 2.391 -1.202", "H -1.813 1.198 -1.735"], "the products' complex": ["O -1.463 -0.585 -1.780", "Ge -0.605 -1.516 -0.512", "O -1.007 -0.841 1.084", "Ge 1.673 -2.055 -1.200", "Ge 1.817 -1.613 2.982", "F -1.549 -3.044 -0.388", "F -1.919 2.873 -0.317", "O -0.299 1.728 1.381", "O 1.876 1.900 -0.401", "O -3.487 0.901 -0.794", "O -0.245 1.961 -2.131", "H -2.268 -0.108 -1.430", "H -0.718 0.111 1.196", "H 1.744 -1.798 -2.712", "H 2.642 -1.150 -0.431", "H 1.912 -3.533 -0.869", "H 0.633 -1.432 3.947", "H 2.084 -0.298 2.234", "H 1.499 -2.729 1.975", "H -2.930 1.716 -0.604", "H 0.551 1.786 0.891", "H -0.944 2.200 0.783", "H 1.178 1.889 -1.106", "H 2.320 1.042 -0.476", "H -4.130 1.177 -1.463", "H 3.071 -2.000 3.790", "H -0.562 1.033 -2.158", "H -0.876 2.386 -1.489"], "saddle 4": ["O -0.019 -0.873 0.485", "Ge 1.174 -0.153 -0.680", "O 0.699 1.506 -1.108", "Ge 2.195 -1.563 -2.387", "Ge -1.877 -1.225 -2.291", "F 2.456 0.209 0.558", "F -2.396 2.226 1.796", "O -0.724 0.719 2.554", "O 1.017 -2.651 2.371", "O 1.747 1.803 2.713", "O -1.913 2.141 -0.888", "H -0.758 -1.199 -0.092", "H -0.270 1.708 -0.989", "H 1.679 -1.067 -3.741", "H 1.743 -2.997 -2.088", "H 3.719 -1.409 -2.265", "H -1.482 -0.997 -3.820", "H -2.965 -0.041 -2.264", "H -2.949 -2.372 -2.586", "H -1.643 1.563 2.148", "H -0.536 0.102 1.798", "H 0.141 1.194 2.688", "H 0.642 -2.044 1.695", "H 0.961 -2.151 3.199", "H 1.788 2.737 2.455", "H 2.104 1.314 1.943", "H -2.167 2.160 0.060", "H -2.367 1.363 -1.265"]}, "run_times": ["search by a learned potential (OrbMol-v2) plus a model of solvation (28 atoms): 781 s on 32 vCPUs (AMD EPYC).", "convergence of saddles, with the descents to their ends, by B3LYP-D4 in C-PCM water, in PySCF, 4 runs (28 atoms): 809 to 1,429 s each on 16 vCPUs (AMD EPYC, Intel Xeon).", "relaxation of the lowest candidates by B3LYP-D4 in C-PCM water, in PySCF, 4 runs (28 atoms): 563 to 800 s each on 16 vCPUs (AMD EPYC, Intel Xeon).", "vibrations by B3LYP-D4 in C-PCM water, in PySCF, 8 runs (28 atoms): 625 to 975 s each on 32 vCPUs (AMD EPYC).", "search by a learned potential (OrbMol-v2) plus a model of solvation, 2 runs (13 to 15 atoms): 85 to 422 s each on 16 vCPUs (AMD EPYC, Intel Xeon).", "relaxation of the lowest candidates by B3LYP-D4 in C-PCM water, in PySCF, 5 runs (2 to 15 atoms): 12 to 264 s each on 4 vCPUs (AMD EPYC, Intel Xeon).", "vibrations by B3LYP-D4 in C-PCM water, in PySCF (13 atoms): 180 s on 16 vCPUs (Intel Xeon).", "vibrations by B3LYP-D4 in C-PCM water, in PySCF, 4 runs (2 to 15 atoms): 7 to 337 s each on 4 vCPUs (AMD EPYC).", "search by a learned potential (OrbMol-v2) plus a model of solvation, 3 runs (2 to 10 atoms): 11 to 206 s each on 4 vCPUs (AMD EPYC).", "def2-TZVPD single points in PySCF, in four functionals in SMD water, and in ωB97M-V also in C-PCM and a vacuum, 8 runs (28 atoms): 692 to 953 s each on 8 vCPUs (AMD EPYC, Intel Xeon).", "def2-TZVPD single points in PySCF, in four functionals in SMD water, and in ωB97M-V also in C-PCM and a vacuum, 5 runs (2 to 15 atoms): 11 to 161 s each on 4 vCPUs (AMD EPYC)."]}